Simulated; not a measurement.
{"formula": "Cu2CoSiS4", "space_group": "I-42m", "property": "barrier to an ion's migration", "of": {"ion": "Cu", "charge": 1, "mechanism": "vacancy", "path": "the easiest"}, "method": {"name": "r²SCAN in a supercell, on paths from nudged elastic bands in the learned potential PET-OMat", "program": "The DFT code, with UPET 0.3.1 and ASE 3.30 for the paths", "known_error": ""}, "notes": ["The barrier is the least energy, above the lowest form of one isolated vacancy, at which the hops that were found join into an endless path. The energy to make the vacancy, its binding to other defects, and zero-point motion are left out.", "The supercell has 64 atoms and repeats every 10.4 Å, with the crystal's lattice held. The vacancy is made by removing Cu⁺, against a uniform background charge, so no polaron goes with it.", "The potential's own figures and the size corrections come from structures that the learned potential PET-OMat relaxed and DFT didn't. The potential was trained on PBE, and has no notion of charge.", "Each energy has its own size correction, for the strain between the defect and its periodic copies, which the potential finds in a cell of 320 atoms.", "PET-OMat takes no spins as input, and learned mostly from parallel ones.", "The search follows a limited number of forms and hops, and can miss a lower path.", "Fixed settings of the search for hops, unless a run says otherwise: BFGS relaxes the defect's forms to 0.015 eV/Å or for 150 steps, whichever comes first. Each hop is first relaxed halfway along, in up to 5 of the roomiest ways past the atoms in between. Only hops that may bear on a barrier, and a few more, get a band, by one of those ways. Another way gets one only if its middle lies below that band's top, so a lower way can be missed. A band starts with 5 to 9 images between its ends, and has springs of 1 eV/Å² and the improved tangent. FIRE moves it to 0.3 eV/Å or for 25 steps, and then, with its top image climbing and looser limits for the others, to 0.04 eV/Å or for 80 steps. A band that passes a resting place is split there. A top image that hasn't settled is then moved on its own, by BFGS. A hop is given up if its ends relax to other places, if over 0.12 eV/Å is left on its top image, or if an atom jumps over 2.2 Å between images. In a larger cell BFGS relaxes each form and saddle to 0.01 eV/Å or for 110 steps, with a saddle kept from moving along its unstable mode, or along its band if none is found. It counts as lost there if its fastest atom's distance to one of its 4 nearest neighbours changes by over 0.3 Å. Any band still running 120 minutes into the search is stopped, and so is any relaxation at 180 minutes.", "Fixed settings of the denser bands in PET-OMat: up to 12 hops that still have no saddle, and may decide the easiest path or the barrier that was asked for, get such bands from two starts, and keep the lower. Those have 7 to 35 images between their ends, whatever number the run has set, and springs of 5 eV/Å². FIRE moves them whole for up to 250 steps, and only then do their top images climb, by BFGS. They are given up 220 minutes into the search, and in this potential the search's other two limits on time are 180 minutes longer than usual.", "Fixed settings of DFT's correction of a hop: it takes up to 10 quasi-Newton steps, which start from the potential's force constants and move no atom over 0.2 Å. They end once the next is predicted to change the energy by under 0.02 eV, or 0.06 after the last that is allowed, and that change is added. A saddle whose first forces reach 0.15 eV/Å (rms) is also tested by a step off it, if any step is left.", "The remaining notes are on the crystal's structure and ground state.", "r²SCAN can choose the wrong magnetic order, or give one to a crystal that really has none."], "caution": "The crystal's structure or ground state is in some doubt; see the notes after the results.", "structure": {"cell": {"a": 5.195, "c": 10.42}, "sites": [["Cu", "4d", 0, 0.5, 0.25], ["Co", "2a", 0, 0, 0], ["Si", "2b", 0, 0, 0.5], ["S", "8i", 0.2376, 0.2376, 0.3785]], "relaxed_in": "r²SCAN", "starting_structure": "a measured one from the Crystallography Open Database"}, "values": {"barrier_eV": 0.89, "path_crosses_the_crystal": "in the ab plane", "hops_calculated_in_DFT": [{"between": "two Cu sites", "length_Å": 3.67, "direction": "along ⟨110⟩", "saddle_above_the_lowest_form_eV": 0.89}], "neighbours_of_the_moving_ion": {"at_the_limiting_saddle": "3 S at 2.21 to 2.52 Å and 1 Co at 2.64 Å", "nearest_other_atom_there": "S at 2.65 Å", "nearest_S_there_had_they_not_moved": "2.08 to 2.61 Å", "nearest_S_when_it_is_on_its_lattice_site": "4 at 2.27 Å"}, "size_correction_in_the_barrier_eV": -0.02, "by_the_learned_potential_alone": {"barrier_eV": 0.77, "energies_along_the_limiting_hop_without_size_correction_eV": [0.0, 0.21, 0.49, 0.71, 0.79, 0.71, 0.49, 0.2, 0.0], "limiting_hop_bows_by_Å": 0.8}}, "ground_state": {"method": "r²SCAN", "program": "dft", "energy_above_hull_meV_per_atom": 0, "magnetic_order": "antiferromagnetic"}, "notes_on_the_results": {"notes": ["For the vacancy, DFT's energy is that of a structure which the potential relaxed and DFT didn't, since DFT's forces on it were already small.", "The supercell's net moment is 0.0 μB with the vacancy at rest, and 0.0 at the saddle. Each was started from one pattern of spins, and other states of the spins or orbitals, which weren't searched, could shift the barrier.", "On the potential's vacancy and saddle, r²SCAN found forces of 0.06 eV/Å (rms). Relaxing the saddle in r²SCAN moved atoms by up to 0.04 Å. That took 1 step for the saddle.", "Of 3 candidate hops, the potential has a finished band for each. With no correction for the cell's size, it has the limiting hop's top at 0.79 eV. The lowest hops that this calculation left to the potential are one of 5.21 Å along c, with its top at 1.14 eV; one of 5.20 Å along a, at 1.36 eV.", "Joining hops into one network in all three directions takes 1.29 eV, by a calculation that rests partly on structures which only the potential relaxed.", "In the supercell the potential has 0.79 eV for the saddle that limits its own easiest path, and on the same structures, with no atom moved, a second potential, MACE-MPA-0, has 0.71 eV.", "The remaining notes are on the crystal's structure and ground state.", "Without a U, the gap in r²SCAN of a compound with moments on an open d shell can be several times too narrow."]}, "run_times": {"this_property": ["The learned potential PET-OMat, relaxations and nudged elastic bands for a vacancy's hops, then single points of the smaller cell in MACE-MPA-0 (63 atoms, at least 3 paths, minima and saddles relaxed again with 319 atoms): 2.8 min on 16 vCPUs (AMD EPYC).", "The learned potential PET-OMat, finite-difference Hessian to precondition DFT's steps, 2 runs (63 atoms): 26 to 41 s each on 4 vCPUs.", "r²SCAN single point, 3 runs (63 atoms, 9 k-points, spin-polarised, charged cell): 48 to 50 s each on 16 vCPUs (AMD EPYC), summing to 2.5 min.", "Together these used 89 vCPU-minutes."]}}